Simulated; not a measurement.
{"formula": "Ag3OF2", "space_group": "C2/m", "property": "Bader charges", "method": {"name": "r²SCAN, with Bader's analysis of the density", "program": "our DFT code", "known_error": "In our tests on over 100 crystals, our DFT code's and VASP's mean charges of an element differed by 0.01 e in the median, and by about 0.3 e at most, in perchlorates, where our DFT code's match a calculation with all the electrons."}, "notes": ["Sites are numbered by element in the order of the structure's list, and are given only where an element's atoms differ by 0.05 e or more.", "A Bader charge is not an oxidation state: in a salt it's usually smaller, and in an alloy it also counts how the atoms share the space.", "Our own script averages the atoms' charges, and gives any maximum of the density on a bond between two like atoms of a non-metal or metalloid to those atoms.", "The remaining notes are on the crystal's structure and ground state.", "r²SCAN can choose the wrong magnetic order, or give one to a crystal that really has none."], "caution": "The crystal's structure or ground state is in some doubt; see the notes after the results.", "structure": {"cell": {"a": 5.909, "b": 10.424, "c": 5.937, "beta": 112.17}, "sites": [["Ag", "2a", 0, 0, 0], ["Ag", "2d", 0, 0.5, 0.5], ["Ag", "4g", 0, 0.3498, 0], ["Ag", "4h", 0, 0.1422, 0.5], ["O", "4i", 0.3057, 0, 0.7489], ["F", "8j", 0.2134, 0.1929, 0.2371]], "relaxed_in": "r²SCAN", "starting_structure": "a calculated one from the Alexandria database"}, "values": {"mean_charges_e": {"Ag": 0.81, "O": -0.95, "F": -0.74}, "charges_of_unlike_sites_e": {"Ag1": 0.69, "Ag2": 0.69, "Ag3": 0.97, "Ag4": 0.78}, "mean_basin_volumes_Å3": {"Ag": 16.7, "O": 11.0, "F": 11.8}}, "ground_state": {"method": "r²SCAN", "program": "our DFT code", "energy_above_hull_meV_per_atom": 44, "magnetic_order": "antiferromagnetic"}, "notes_on_the_results": {"notes": ["The remaining notes are on the crystal's structure and ground state.", "The crystal's relaxation began in space group Immm with 6 atoms in the primitive cell, and didn't keep that symmetry.", "Against the structure on which the magnetic orders were first compared, the lowest one's relaxation shifts atoms by up to 0.33 Å.", "Without a U, the gap in r²SCAN of a compound with moments on an open d shell can be several times too narrow."]}, "run_times": {"this_property": ["Our DFT code, r²SCAN single point with Bader charges (24 atoms, 480 k-points, spin-polarised): 5.1 min on 16 vCPUs (Intel Xeon)."]}}